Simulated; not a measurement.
{"formula": "AgBiSeS", "space_group": "P6_3mc", "property": "second-order optical susceptibility", "method": {"name": "r²SCAN perturbation theory to third order, for the electrons at low frequency with the ions held, on the structure from r²SCAN+rVV10", "program": "The DFT code, with our own scripts for the figures over directions", "known_error": "In our tests on CdTe, ZnGeP₂, GaAs and ZnO, whose gaps in r²SCAN are under 1.5 eV, the largest entries were 1.2, 1.2, 1.35 and 3.2 times those measured with infrared light (ZnO's by Zu et al., arXiv:2304.14532), and a smaller entry was far rougher."}, "notes": ["The response has local fields but no excitons, and keeps r²SCAN's own gap, which is about 1.0 eV on its k-mesh, though a mesh can miss the band edges.", "d is half of χ⁽²⁾, in Voigt's notation with x along a and z along c. Symmetry, and Kleinman's at low frequency, gives the entries that aren't listed, and all change sign in the inverted crystal.", "A powder's d is Kurtz and Perry's root mean square over orientations, which ignores phase matching. The largest d is a size, without its sign.", "If spin–orbit coupling, which this response leaves out, makes the real gap narrower than r²SCAN's is without it, the electrons' response is probably larger, and if it closes or inverts the gap these values don't hold.", "Where a cation has a lone pair, as Pb, Bi and Sn can, r²SCAN can greatly overstate the polar distortion, as it did in PbTiO₃ and Sn₂P₂S₆.", "The tests that give the known error had no compound of Bi.", "The remaining notes are on the crystal's structure and ground state.", "r²SCAN+rVV10 puts Cu's and Ag's filled d levels too high, so such a compound's gap is typically 0.6 to 1.1 eV too narrow, and can close.", "With spin–orbit coupling a gap in r²SCAN+rVV10 is usually too narrow, so it needn't be nearer the real one than the gap without."], "values": {"powder_d_pm_per_V": 89.2, "largest_d_with_pump_and_harmonic_polarised_alike_pm_per_V": 103, "light_polarised_for_that_d": "at θ = 57° from z, at any φ", "d_pm_per_V": {"d31": -94.1, "d33": 32.2}, "refractive_indices_for_light_polarised": {"across c": 3.805, "along c": 3.051}, "miller_ratio_pm_per_V": 0.055}, "structure": {"cell": {"a": 4.143, "c": 13.876}, "sites": [["Ag", "2a", 0, 0, 0], ["Bi", "2b", "1/3", "2/3", 0.2227], ["Se", "2b", "1/3", "2/3", 0.5909], ["S", "2a", 0, 0, 0.3233]], "relaxed_in": "r²SCAN+rVV10", "starting_structure": "a calculated one from the Alexandria database"}, "ground_state": {"method": "r²SCAN+rVV10", "program": "dft", "energy_above_hull_meV_per_atom": 24, "magnetic_order": "none"}, "notes_on_the_results": {"notes": ["Miller's ratio is the powder's d over the cube of the mean linear susceptibility. The run bounds its own numerical error at 0.02 pm/V in an entry of d."]}, "run_times": {"this_property": ["r²SCAN DFPT Raman tensors and χ⁽²⁾ with their ground state (8 atoms, 72 k-points, 1,280-point k-mesh for the density and further k-points of its own for the field's response): 5.5 min on 16 vCPUs (AMD EPYC)."]}}